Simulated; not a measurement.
{"formula": "NiAlS2", "space_group": "I2_12_12_1", "property": "lattice thermal conductivity", "of": {"temperature_K": 600}, "method": {"name": "the phonons' Boltzmann equation with three-phonon, four-phonon and isotope scattering but none by spins, and wave-like tunnelling between branches, on forces from r²SCAN", "program": "The DFT code, phono3py 4.13 and FourPhonon 1.3, with our own scripts for the force constants", "known_error": "In our test of r²SCAN near 300 K on 7 crystals with such strongly damped phonons, it was typically a factor of 1.4 from the measured value, and mostly too low. None of those was a metal or a magnet, or held hydrogen."}, "notes": ["The crystal is taken as perfectly ordered, and any mixing of its elements on one kind of site, as in a solid solution, would usually lower the conductivity, and greatly if their masses differ widely.", "The conductivity is a mean over directions, for the perfect lattice as it is at 0 K, whether or not that survives to this temperature.", "The force constants were fitted to the forces in 86 randomly displaced supercells, without the long-range forces of Born charges, for which the crystal's gap in r²SCAN is too narrow.", "The strongest bonds set the cubic forces' share, which says little of a loosely held atom.", "The carriers' medians are weighted by the heat that each mode carries, and that of the free path needn't be the product of the other two. These medians follow whichever modes still carry the heat, so more scattering can raise them.", "Branches are counted from the lowest at each wavevector.", "The phonons' mesh has 1,210 wavevectors, and a listed mode's share of the heat is that of all its equivalent wavevectors together. The modes nearest Γ also stand for the longer waves that the mesh misses, so their shares, and those of the lowest frequencies, depend on the mesh. The four-phonon rates are sampled at random, so the lifetime and share of a mode that is scattered mostly that way can be far off.", "Tunnelling between branches is in the conductivity, and is left out of the shares of the heat and of the medians.", "An element's sites are numbered in the order in which the structure lists them.", "The heat capacity and the diffusivity too are the vibrations' alone.", "Wavevectors q are in the reciprocal axes of the conventional cell.", "The remaining notes are on the crystal's structure and ground state.", "r²SCAN's large moments can open a gap in a chalcogenide or pnictide of Fe, Co or Ni that is really a metal, as FeSe is, though a real gap may also be over twice as wide.", "r²SCAN can choose the wrong magnetic order, or give one to a crystal that really has none."], "caution": "Some of these results are doubtful; see the notes after them.", "values": {"conductivity_W_per_m_K": 1.9, "conductivity_by_axis_W_per_m_K": {"a": 2.1, "b": 1.7, "c": 1.8}, "isotopically_pure_conductivity_W_per_m_K": 1.9, "conductivity_in_100_nm_grains_W_per_m_K": 1.4, "conductivity_by_axis_within_one_100_nm_grain_W_per_m_K": {"a": 1.4, "b": 1.3, "c": 1.3}, "frequency_below_which_heat_is_carried_in_100_nm_grains_cm-1": {"50%": 55, "90%": 141}, "percent_of_heat_by_the_lowest_three_branches_in_100_nm_grains": 76, "lattice_thermal_diffusivity_mm2_per_s": 0.83, "isochoric_heat_capacity_MJ_per_m3_K": 2.24, "heat_carriers": {"median_free_path_nm": 24, "median_speed_km_per_s": 2.9, "median_lifetime_ps": 8.3, "percent_of_heat_capacity_that_carries_half_the_heat": 0.37}, "frequency_below_which_heat_is_carried_cm-1": {"50%": 44, "90%": 118}, "percent_of_heat_by_frequency_cm-1": {"0 to 40": 44, "40 to 60": 24, "60 to 80": 11, "80 to 100": 7, "100 to 120": 4, "120 to 140": 3, "140 to 160": 2, "160 to 180": 2, "over 180": 4}, "percent_of_heat_by_branch": {"1": 33, "2": 28, "3": 22, "4": 4, "5": 2, "6": 2, "7 to 24": 9}, "modes_that_carry_the_most_heat": [{"branch": 3, "at": "q = (0, 0, 1/5)", "equivalent_wavevectors": 2, "frequency_cm-1": 38, "speed_km_per_s": 5.7, "lifetime_ps": 29, "percent_of_heat": 5.5}, {"branch": 3, "at": "q = (1/11, 0, 0)", "equivalent_wavevectors": 2, "frequency_cm-1": 34, "speed_km_per_s": 5.6, "lifetime_ps": 24, "percent_of_heat": 4.0}, {"branch": 2, "at": "q = (1/11, 0, 0)", "equivalent_wavevectors": 2, "frequency_cm-1": 24, "speed_km_per_s": 3.8, "lifetime_ps": 52, "percent_of_heat": 3.9}, {"branch": 1, "at": "q = (1/11, 0, 0)", "equivalent_wavevectors": 2, "frequency_cm-1": 23, "speed_km_per_s": 3.8, "lifetime_ps": 39, "percent_of_heat": 3.0}, {"branch": 3, "at": "q = (0, 1/11, 0)", "equivalent_wavevectors": 2, "frequency_cm-1": 34, "speed_km_per_s": 6.0, "lifetime_ps": 17, "percent_of_heat": 2.9}, {"branch": 1, "at": "q = (1/11, 0, 1/5)", "equivalent_wavevectors": 4, "frequency_cm-1": 22, "speed_km_per_s": 2.5, "lifetime_ps": 44, "percent_of_heat": 2.6}, {"branch": 1, "at": "q = (0, 1/11, 1/5)", "equivalent_wavevectors": 4, "frequency_cm-1": 24, "speed_km_per_s": 2.7, "lifetime_ps": 36, "percent_of_heat": 2.5}, {"branch": 3, "at": "q = (1/11, 1/11, 0)", "equivalent_wavevectors": 4, "frequency_cm-1": 52, "speed_km_per_s": 5.9, "lifetime_ps": 7.5, "percent_of_heat": 2.4}], "heat_capacity_weighted_anharmonic_linewidth_percent_of_frequency": 4.9, "cubic_forces_at_classical_thermal_displacements_percent_of_harmonic": 28, "four_phonon_percent_of_heat_carrying_phonons_scattering": 18, "tunnelling_percent_of_conductivity": 11}, "structure": {"cell": {"a": 5.114, "b": 5.395, "c": 10.299}, "sites": [["Ni", "4c", 0, 0.25, 0.112], ["Al", "4c", 0, 0.25, 0.6289], ["S", "4a", 0.7606, 0, 0.25], ["S", "4b", 0.25, 0.9901, 0]], "relaxed_in": "r²SCAN", "starting_structure": "a calculated one from the Alexandria database"}, "ground_state": {"method": "r²SCAN", "program": "dft", "energy_above_hull_meV_per_atom": 52, "magnetic_order": "ferromagnetic"}, "notes_on_the_results": {"notes": ["The forces are those of the ferromagnetic state that was calculated, at 0 K. Its spins then have less symmetry than the crystal, so the fit averages the force constants over their domains, and misses the harmonic forces by 2.5%. Heat that the spins carry is left out, and so is their scattering of phonons. That scattering would lower the lattice's part, above all where the spins are disordered. In our test at 300 K, MnF₂, MnO and MnTe, and NiO and Fe₂O₃ with a U, came out at 0.7 to 1.4 times their measured conductivities, but Cr₂O₃ at 3.4 times.", "The conductivity would be 22% higher without four-phonon scattering, and unchanged in the relaxation-time approximation.", "Our own correction for the longest sound waves, which phono3py's mesh samples poorly, gives 15% of the conductivity.", "The grains' walls are taken to scatter every phonon. The conductivity in grains includes 0.21 W/(m K) of tunnelling, which was calculated again with the walls' scattering added to the modes' widths. The values by axis within one grain include tunnelling.", "Tunnelling isn't calculated again for the mean values without four-phonon scattering and with one isotope of each element, but is held at 0.21 W/(m K).", "By the fitted force constants, the lowest optical mode at Γ is 71 cm⁻¹, with 77% of its kinetic energy on Ni and 19% on S (10% on S2); and the lowest mode of the waves that double the cell, at q = (1/2, 1/2, 0), is 69 cm⁻¹, with 76% of its kinetic energy on Ni and 20% on S (16% on S1). A mode can be low because its atoms are heavy, so these shares needn't show which atom is held most loosely.", "At 600 K its phonons are strongly damped. Heat then also shifts their frequencies, which is left out, and can change the value by a third or more.", "A separate calculation of its harmonic spectrum, by frozen waves, found no imaginary mode at its own wavevectors.", "The remaining notes are on the crystal's structure and ground state.", "The crystal's relaxation began in space group I-42d with 8 atoms in the primitive cell, and didn't keep that symmetry."]}, "run_times": {"this_property": ["Drawing of randomly displaced supercells: 2 s on 4 vCPUs (Intel Xeon).", "r²SCAN single point, 90 runs (spin-polarised): from 31 s (48 atoms, 16 k-points) to 6.6 min (48 atoms, 4×4×4 k-mesh) on 16 vCPUs, summing to 3.1 h.", "phono3py and FourPhonon, phonon Boltzmann transport with three-phonon scattering and randomly sampled four-phonon processes, after a fit of force constants to given forces (8 atoms, 1,210 three-phonon q-points): 3.1 min on 16 vCPUs (Intel Xeon).", "Together these used 51 vCPU-hours."]}}